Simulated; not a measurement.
{"formula": "La3PuO7", "space_group": "Cmcm", "property": "relaxed structure and formation energy", "method": {"name": "r²SCAN+U (U = 1 eV on Pu)", "program": "dft", "known_error": "On 18 oxides and halides of Np and Pu in our tests, each left out of the fit of its elements' energies, it missed measured formation enthalpies by 0.04 eV per atom on average, but, partly against estimated enthalpies, it put some halides 0.05 to 0.27 too low."}, "notes": ["A learned potential took the relaxation's first steps, and DFT finished it. No distortion of lower symmetry was looked for, except any that an order of spins or orbitals brings, so the crystal may be unstable against one.", "The values with spin–orbit coupling rest on a further run, with no atom moved and the spins started along c. All the others leave it out.", "The hull is built from a list of measured and predicted phases of these elements, in the same method. Most of those were relaxed by a learned potential and then loosely by DFT, which in a few left the potential's cell as it was.", "The energies of the metals with a U, and of O₂, F₂ and Cl₂, each have a shift that is fitted to measured formation enthalpies.", "The density takes Pu's mass number as 244.", "A label such as La1 counts that element's sites, in the structure's order.", "The formation energy is relative to double hcp La, Pu's fitted energy and O₂'s fitted energy.", "Our list of phases has no other structure of this formula, so none was compared.", "The moments on plutonium are the spins alone, without the orbital moment, which opposes the spin and is usually as large or larger. The real moments on plutonium, and their order, may be quite different, or they may vanish.", "Plutonium has no stable isotope, so this crystal is radioactive.", "The formation energy isn't corrected for spin–orbit coupling.", "In our tests on NpO₂ and PuO₂, the gap in r²SCAN+U was 0.9 to 1.4 eV too narrow (against the measured gaps in McCleskey et al., J. Appl. Phys. 113, 013515, 2013).", "r²SCAN+U can choose the wrong magnetic order, or give one to a crystal that really has none."], "caution": "Some of these results are doubtful; see the notes after them.", "structure": {"cell": {"a": 7.86, "b": 11.24, "c": 8.037}, "sites": [["La", "4a", 0, 0, 0], ["La", "8g", 0.2342, 0.2648, 0.25], ["Pu", "4b", 0, 0.5, 0], ["O", "4c", 0, 0.1343, 0.25], ["O", "4c", 0, 0.4221, 0.25], ["O", "4c", 0, 0.8711, 0.25], ["O", "16h", 0.2014, 0.3772, 0.5278]], "relaxed_in": "r²SCAN+U (U = 1 eV on Pu)", "before_relaxation": {"source": "a calculated one from the Alexandria database", "space_group": "Cmcm", "cell": {"a": 7.877, "b": 11.251, "c": 8.048}, "sites": [["La", "4a", 0, 0, 0], ["La", "8g", 0.2342, 0.2649, 0.25], ["Pu", "4b", 0, 0.5, 0], ["O", "4c", 0, 0.1347, 0.25], ["O", "4c", 0, 0.4221, 0.25], ["O", "4c", 0, 0.8712, 0.25], ["O", "16h", 0.2015, 0.3772, 0.5277]]}}, "values": {"formation_energy_eV_per_atom": -3.647, "energy_above_hull_meV_per_atom": 0, "band_gap_eV": 1.75, "gap_is_direct": true, "least_direct_gap_eV": 1.75, "density_g_per_cm3": 7.23, "volume_Å3_per_atom": 16.14, "magnetic_order": "ferromagnetic", "kind_of_order_is_decided_in_this_method": false, "net_moment_μB_per_formula_unit": 3.0, "band_gap_with_spin_orbit_eV": 1.73, "dimensions_of_bonding": 3, "is_polar": false, "nearest_neighbours_Å": {"Pu–O": 2.11, "La–O": 2.35}, "neighbours": {"La1": "8 O (2 at 2.48, 2 at 2.51 and 4 at 2.73 Å) [LaO₈ cube]", "La2": "7 O at 2.35 to 2.58 Å", "Pu": "6 O (4 at 2.11 and 2 at 2.19 Å) [PuO₆ octahedron, angles 81 to 99°]", "O1 and O3": "4 La at 2.35 to 2.51 Å", "O2": "2 Pu at 2.19 Å (133° apart) and 2 La at 2.55 Å", "O4": "1 Pu at 2.11 Å and 3 La (1 at 2.45, 1 at 2.58 and 1 at 2.73 Å)"}, "shortest_distances_of_other_pairs_Å": {"La–La": 3.68, "La–Pu": 3.8}, "lowest_mixture_of_other_formulas": [{"formula": "La6PuO12", "space_group": "R-3", "share_of_atoms": 0.864, "formation_energy_eV_per_atom": -3.635, "structure_is_by_analogy": true}, {"formula": "PuO2", "space_group": "Fm-3m", "share_of_atoms": 0.136, "formation_energy_eV_per_atom": -3.613, "structure_is_from": "the Materials Project"}], "energy_above_that_mixture_meV_per_atom": -15}, "notes_on_the_results": {"notes": ["Through its 8 O, La1 shares edges with 10 La and 2 Pu. Through its 7 O, La2 shares edges with 7 La and 2 Pu, and corners with 1 La and 2 Pu. Through its 6 O, Pu shares edges with 6 La, and corners with 4 La and 2 Pu (Pu–O–Pu 133°).", "The relaxed crystal is itself among the listed phases, one from Alexandria.", "The magnetic order is undecided, since the lowest states are too close to rank with confidence.", "The gap depends on the order: in r²SCAN+U and on the same k-points, another state, with opposed spins and no net moment, has a gap that is 0.07 eV wider.", "Occupations of the f shells' natural orbitals, out of 1 for each spin, with U = 1 eV on Pu: Pu, majority 0.99 × 2, 0.98, 0.35, 0.34, 0.25, 0.02 and minority 0.24, 0.21, 0.16, 0.08, 0.07, 0.05, 0.01. These 5f orbitals are found without spin–orbit coupling, which would mix them, so the real states are combinations of them.", "The electrons with a U may settle in several states, and this is the lowest that a search found in this cell. The orbitals with a U have less symmetry than the starting structure, and the atoms were free to follow.", "The band gap is direct, at Γ. Both edges of the gap belong to the majority spin. The conduction bands are as low at the zone-boundary point k = (0.5, 0.5, 0), to within 0.01 eV. Here k is in the reciprocal axes of the conventional cell."]}, "run_times": {"relaxation_and_ground_state": ["The learned potential PET-OMat, first guess at the structure, which DFT may not use (22 atoms): 10 s on 4 vCPUs (Intel Xeon).", "r²SCAN+U single point, 9 runs (22 atoms): from 18 s (16 k-points, light settings) to 3.9 min (16 k-points, spin-polarised, light settings) on 4 vCPUs (Intel Xeon), summing to 14 min.", "r²SCAN+U single point, 9 runs (spin-polarised): from 28 s (44 atoms, 8 k-points, light settings) to 3.7 min (44 atoms, 72 k-points) on 16 vCPUs, summing to 12 min.", "r²SCAN+U search for the lowest filling of the orbitals, 2 runs (22 atoms, 8 k-points, spin-polarised, light settings): 1.8 to 4.5 min each on 4 vCPUs (Intel Xeon).", "r²SCAN+U relaxation, 4 runs (22 atoms, spin-polarised): from 1.9 min (36 k-points, 7 steps) to 4.7 min (36 k-points, 8 steps) on 16 vCPUs, summing to 14 min.", "r²SCAN+U single point with band energies, 3 runs (22 atoms, spin-polarised): from 41 s (16 k-points, bands at 16 k-points) to 2.5 min (144 k-points, bands at 79 k-points) on 16 vCPUs (Intel Xeon), summing to 5.4 min.", "r²SCAN+U+SOC single point with band energies (22 atoms, 16 k-points, bands at 16 k-points): 6.0 min on 16 vCPUs (Intel Xeon).", "Together these used 11 vCPU-hours."]}}